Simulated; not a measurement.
{"formula": "PbTiO3", "space_group": "P4mm", "property": "a dopant's or impurity's charge states, levels and formation energy", "of": {"defect": "interstitial Cu"}, "series": ["Guests between the atoms in PbTiO3 (P4mm)", "Cu between the atoms in different crystals"], "results": {"r²SCAN": {"method": {"name": "r²SCAN supercell at one k-point, searched from several starting structures in PBEsol, corrected for its size, and set against HSE06's band edges, with the energies of the states that are stable or nearly so from a larger supercell of 115 atoms", "program": "VASP 6.6.1 for the supercells and the alignment of the band edges, and our DFT code for the host's permittivities, gap in HSE06 and competing phases, with our own scripts for the search, the relaxations and the size correction", "known_error": "As it's run here, against 10 measured levels of interstitials (all in Si or Ge), this method was 0.08 eV off on average, or 7% of the gap (18% at worst), where guessing mid-gap is 27% off. Any that it didn't find in the gap (2) count as at its edge. That passed our mark. The tests of the method as it's run here weren't blind: the calculation, and our rules for which values count, were refined after results on those cases had been seen, though nothing was fitted to them. Formation energies were checked only for 8 interstitial 3d metals in Si, and were 0.43 eV (16%) from measured ones on average, and mostly too low.", "formation_energies": "They are VASP's, all lowered by 0.10 eV, which is our DFT code's difference from it on single points at a charge of +2, each with its own elements. That is because VASP's PAW files here are lighter."}, "values": {"host_band_gap_in_HSE06_eV": 3.06, "stable_charges": [3, 2, 1, 0], "further_charges_may_be_stable": true, "transition_levels": [{"charges": "+3/+2", "above_valence_band_eV": 0.49, "below_conduction_band_eV": 2.57}, {"charges": "+2/+1", "above_valence_band_eV": 1.64, "below_conduction_band_eV": 1.42}, {"charges": "+1/0", "above_valence_band_eV": null, "below_conduction_band_eV": null}], "formation_energy_with_fermi_level_at_valence_band_top_eV": {"+3": -1.7, "+2": -1.21, "+1": 0.43, "0": null}, "formation_energy_with_fermi_level_in_mid_gap_eV": 1.85, "growth_for_these_energies": {"favours_the_defect": "most", "chemical_potentials_from_elements_at_0_K_eV": {"Cu": 0.0}, "in_equilibrium_with": ["elemental Cu"]}, "unpaired_electrons": {"+3": 0, "+2": 1, "+1": 0}, "capture_of_a_carrier": {"charge_before": 1, "captures": "hole", "zero_phonon_line_eV": 1.64, "relaxation_energy_eV": 1.09, "mean_phonon_energy_meV": 41, "huang_rhys_factor": null, "classical_barrier_to_nonradiative_capture_eV": 0.07, "emission_peak_if_radiative_eV": null, "emission_width_at_300_K_eV": null}}, "bader_charges": {"method": "Bader's partition of r²SCAN's density in our DFT code, on VASP's structures and spins, in units of e. They are usually much smaller than formal charges.", "by_the_cell's_charge": {"+3": {"guest": 1.19, "nearest_neighbours": [{"element": "O", "count": 4, "mean_charge": -1.15, "in_the_perfect_crystal": -1.27}]}, "+2": {"guest": 1.03, "nearest_neighbours": [{"element": "O", "count": 4, "mean_charge": -1.24, "in_the_perfect_crystal": -1.27}]}, "+1": {"guest": 0.66, "nearest_neighbours": [{"element": "O", "count": 4, "mean_charge": -1.26, "in_the_perfect_crystal": -1.27}]}}}, "second_code": {"method": "Our DFT code repeated the stable states in r²SCAN as single points on VASP's structures and spins, with its own PAW files and its own energies of the elements. It then searched each for a lower electronic state, with the spin free and the atoms held. The structures, the band edges, any change in a larger supercell and any hydrogen-like estimate are taken from the first calculation, so those aren't checked.", "levels_above_valence_band": {"(+3/+2)": {"VASP_eV": 0.49, "dft_eV": 0.57, "difference_as_percent_of_the_gap": 2.7}, "(+2/+1)": {"VASP_eV": 1.64, "dft_eV": 1.72, "difference_as_percent_of_the_gap": 2.4}}, "formation_energy_from_the_elements_in_mid_gap": {"VASP_eV": 1.95, "dft_eV": 1.85, "difference_as_percent": -5.2}, "search_by_charge": {"+3": "It found no state more than 0.05 eV lower.", "+2": "It found no state more than 0.05 eV lower.", "+1": "It found no state more than 0.05 eV lower."}}, "g0w0": {"method": "Our DFT code ran G₀W₀ from r²SCAN, without spin–orbit coupling, on the host's own cell, with a k-mesh of 4×4×3, and on the defect's closed shells, with the supercell's 60 sites and one k-point. A closed shell's quasiparticle gives the level with the atoms held, and our own code corrects that for the cell's size, taking its charge as a point. VASP's energy of the relaxation that follows is added where an electron leaves, and subtracted where one arrives. A level that takes several electrons at once is the mean of its steps. These levels weren't converged in the cell's size or checked against measurements, and a d or f level can depend strongly on the functional from which G₀W₀ starts.", "host's_gap_eV": 3.33, "levels": {"(+3/+2)": {"r²SCAN's_level_as_percent_of_HSE06's_gap": 16, "G₀W₀'s_level_above_its_valence_band_eV": 0.56, "as_percent_of_its_gap": 17, "steps": [{"from_charge": 3, "to_charge": 2, "G₀W₀'s_level_with_the_atoms_held_eV": 1.28, "r²SCAN's_relaxation_energy_eV": 0.79, "change_in_a_larger_supercell_eV": 0.07}]}, "(+2/+1)": {"r²SCAN's_level_as_percent_of_HSE06's_gap": 54, "G₀W₀'s_level_above_its_valence_band_eV": 1.98, "as_percent_of_its_gap": 59, "steps": [{"from_charge": 1, "to_charge": 2, "G₀W₀'s_level_with_the_atoms_held_eV": 0.81, "r²SCAN's_relaxation_energy_eV": 1.09, "change_in_a_larger_supercell_eV": 0.08}]}}}}, "HSE06": {"method": {"name": "HSE06 supercell at one k-point, with the atoms relaxed from where r²SCAN left them after a search in PBEsol, and corrected for its size, with r²SCAN's changes of energy in a larger supercell of 115 atoms", "program": "Our DFT code, after the semilocal runs in VASP 6.6.1, with our own scripts for the search, the relaxations and the size correction", "known_error": "As it's run here, against 9 measured levels of interstitials (all in Si or Ge), this method was 0.13 eV off on average, or 12% of the gap (28% at worst), where guessing mid-gap is 26% off. Any that it didn't find in the gap (2) count as at its edge. That missed our pass mark, since it lacked over a fifth of the levels. It gave no value for 1 more. The tests of the method as it's run here weren't blind: the calculation, and our rules for which values count, were refined after results on those cases had been seen, though nothing was fitted to them."}, "values": {"host_band_gap_eV": 3.12, "stable_charges": [3, 2, 1, 0], "further_charges_may_be_stable": true, "transition_levels": [{"charges": "+3/+2", "above_valence_band_eV": 0.24, "below_conduction_band_eV": 2.88}, {"charges": "+2/+1", "above_valence_band_eV": 1.8, "below_conduction_band_eV": 1.31}, {"charges": "+1/0", "above_valence_band_eV": null, "below_conduction_band_eV": null}], "capture_of_a_carrier": {"charge_before": 1, "captures": "hole", "zero_phonon_line_eV": 1.8, "relaxation_energy_eV": 1.42, "mean_phonon_energy_meV": 45, "huang_rhys_factor": null, "classical_barrier_to_nonradiative_capture_eV": 0.03, "emission_peak_if_radiative_eV": null, "emission_width_at_300_K_eV": null}}}, "DD-RSH-CAM": {"method": {"name": "DD-RSH-CAM supercell at one k-point, with the atoms relaxed from where r²SCAN left them after a search in PBEsol, and corrected for its size, with r²SCAN's changes of energy in a larger supercell of 115 atoms", "program": "Our DFT code, after the semilocal runs in VASP 6.6.1, with our own scripts for the search, the relaxations and the size correction", "known_error": "As it's run here, against 9 measured levels of interstitials (all in Si or Ge), this method was 0.23 eV off on average, or 20% of the gap (54% at worst), and mostly too high, where guessing mid-gap is 26% off. Any that it didn't find in the gap (2) count as at its edge. That missed our pass mark, since it lacked over a fifth of the levels. It gave no value for 1 more. The tests of the method as it's run here weren't blind: the calculation, and our rules for which values count, were refined after results on those cases had been seen, though nothing was fitted to them."}, "values": {"host_band_gap_eV": 3.86, "stable_charges": [2, 1, 0], "further_charges_may_be_stable": true, "transition_levels": [{"charges": "+2/+1", "above_valence_band_eV": 2.81, "below_conduction_band_eV": 1.05}, {"charges": "+1/0", "above_valence_band_eV": null, "below_conduction_band_eV": null}], "capture_of_a_carrier": {"charge_before": 1, "captures": "hole", "zero_phonon_line_eV": 2.81, "relaxation_energy_eV": 1.61, "mean_phonon_energy_meV": 47, "huang_rhys_factor": null, "classical_barrier_to_nonradiative_capture_eV": 0.23, "emission_peak_if_radiative_eV": 1.21, "emission_width_at_300_K_eV": 0.76}}}}, "agreement": "The functionals r²SCAN, HSE06 and DD-RSH-CAM agree that this defect can turn positive (a donor level), but not on its charges: in r²SCAN and HSE06 it is stable at a charge of +3, +2, +1 and 0; in DD-RSH-CAM at +2, +1 and 0. A level counts here however deep it is, and needn't dope the crystal. Further charges may be stable in each. Of the levels that can be compared, (+2/+1) differs most: r²SCAN, HSE06 and DD-RSH-CAM put it 54%, 58% and 73% of the way up their gaps, and differ by 19% of the gap. Levels that aren't settled in r²SCAN, HSE06 and DD-RSH-CAM are left out of this comparison, and may differ more. These results aren't independent: the hybrids start from r²SCAN's structures and spins, or from each other's, and try no other charge, and r²SCAN takes HSE06's band edges.", "formation_energy_from_the_elements_in_mid_gap": {"about": "The guest comes from its element at 0 K, and any atom that it replaces returns to its own, so no compound limits their chemical potentials. The Fermi level is in the middle of HSE06's gap, and each method has its own lowest charge there. The elements have r²SCAN's structures and magnetic orders in each method, but for weak moments and moves worth under 0.05 eV, and any change that r²SCAN found in a larger supercell is added in each. Unless it's noted otherwise, the r²SCAN and rev-vdW-DF2 values are VASP's, shifted by our DFT code's difference from it on single points in r²SCAN. The HSE06 value comes from the same code and supercells as its levels, with no dispersion forces. The rev-vdW-DF2 value comes from single points in VASP on r²SCAN's structures and spins, at each charge within 0.5 eV of the lowest in r²SCAN. HSE06's and rev-vdW-DF2's formation energies haven't been checked against measurements. The charge in mid-gap is +2 in r²SCAN, +2 in HSE06, +1 in rev-vdW-DF2.", "r²SCAN": {"program": "VASP, shifted towards our DFT code", "charge": 2, "energy_eV": 1.85}, "HSE06": {"program": "our DFT code", "charge": 2, "energy_eV": 1.69, "by_charge_with_fermi_level_at_valence_band_top_eV": {"+3": -1.67, "+2": -1.43, "+1": 0.37}}, "rev-vdW-DF2": {"program": "VASP, shifted towards our DFT code", "charge": 1, "energy_eV": 2.0}, "agreement": {"on_the_sign": "they agree", "spread_eV": 0.31, "spread_as_percent_of_the_mean_size": 17}}, "explaining_quantities": {"about": "These are for the first supercell, and the charges that came out stable, except those whose energy is only an estimate. Each functional relaxes from the last one's structure, and stops once it's predicted to gain under 8 meV more (16 in r²SCAN, after its first step), so distances may be a few hundredths of an Å off its own minimum, or still the last one's. One k-point can split bonds that should be equal, by as much as 6% for a soft centre in a narrow gap, and so a splitting of that size doesn't show a real distortion. A guest's move off its site may be false too. Orbitals are Kohn–Sham ones at the supercell's one k-point, which misses the band edges, and count from that functional's own valence-band top with no correction for the cell's charge, so they aren't transition levels. The nearest atoms needn't all be bonded.", "host_band_edges_on_r²SCAN's_structure_with_the_mean_potentials_aligned": {"r²SCAN": {"valence_band_top_eV": 0.0, "conduction_band_bottom_eV": 2.14}, "HSE06": {"valence_band_top_eV": -0.37, "conduction_band_bottom_eV": 2.69}}, "host_static_permittivity_in_r²SCAN_principal_values": [16.8, 52.2, 52.2], "r²SCAN": {"moments_and_shares": "within VASP's atomic spheres", "by_charge": {"+3": {"nearest_atoms_Å": {"O": [1.83, 1.83, 1.83, 1.83]}, "largest_move_of_a_host_atom_Å": 1.01, "the_cell's_moment_μB": 0, "highest_filled_orbital": {"eV": -0.57, "percent_on_the_guest": 2}, "lowest_empty_orbital": {"eV": 0.54, "percent_on_the_guest": 44}}, "+2": {"nearest_atoms_Å": {"O": [1.91, 1.91, 1.92, 1.92]}, "largest_move_of_a_host_atom_Å": 0.96, "the_cell's_moment_μB": 1, "moment_on_the_guest_μB": 0.55, "highest_filled_orbital": {"eV": 0.07, "percent_on_the_guest": 38}, "lowest_empty_orbital": {"eV": 1.64, "percent_on_the_guest": 60}}, "+1": {"nearest_atoms_Å": {"O": [2.04, 2.07, 2.07, 2.08], "Pb": [2.53]}, "largest_move_of_a_host_atom_Å": 0.48, "the_cell's_moment_μB": 0, "highest_filled_orbital": {"eV": 0.95, "percent_on_the_guest": 67}, "lowest_empty_orbital": {"eV": 2.17, "percent_on_the_guest": 2}}}}, "HSE06": {"moments_and_shares": "Hirshfeld's and Voronoi's, in our DFT code", "by_charge": {"+3": {"nearest_atoms_Å": {"O": [1.81, 1.81, 1.81, 1.81]}, "largest_move_of_a_host_atom_Å": 1.11, "the_cell's_moment_μB": 0, "highest_filled_orbital": {"eV": -0.59, "percent_on_the_guest": 1}, "lowest_empty_orbital": {"eV": 1.65, "percent_on_the_guest": 42}}, "+2": {"nearest_atoms_Å": {"O": [1.91, 1.91, 1.91, 1.91]}, "largest_move_of_a_host_atom_Å": 1.04, "the_cell's_moment_μB": 1, "moment_on_the_guest_μB": 0.65, "highest_filled_orbital": {"eV": -0.43, "percent_on_the_guest": 14}, "lowest_empty_orbital": {"eV": 3.13, "percent_on_the_guest": 0}}, "+1": {"nearest_atoms_Å": {"O": [2.06, 2.08, 2.08, 2.1], "Pb": [2.5]}, "largest_move_of_a_host_atom_Å": 0.49, "the_cell's_moment_μB": 0, "highest_filled_orbital": {"eV": 0.34, "percent_on_the_guest": 50}, "lowest_empty_orbital": {"eV": 3.18, "percent_on_the_guest": 1}}}}, "DD-RSH-CAM": {"moments_and_shares": "Hirshfeld's and Voronoi's, in our DFT code", "by_charge": {"+2": {"nearest_atoms_Å": {"O": [1.91, 1.91, 1.91, 1.91]}, "largest_move_of_a_host_atom_Å": 1.12, "the_cell's_moment_μB": 1, "moment_on_the_guest_μB": 0.8, "highest_filled_orbital": {"eV": -0.55, "percent_on_the_guest": 1}, "lowest_empty_orbital": {"eV": 3.86, "percent_on_the_guest": 0}}, "+1": {"nearest_atoms_Å": {"O": [2.07, 2.09, 2.09, 2.11], "Pb": [2.49]}, "largest_move_of_a_host_atom_Å": 0.49, "the_cell's_moment_μB": 0, "highest_filled_orbital": {"eV": -0.19, "percent_on_the_guest": 27}, "lowest_empty_orbital": {"eV": 3.91, "percent_on_the_guest": 1}}}}}, "structure": {"host": {"relaxed_in": "r²SCAN", "relaxed_by": "our DFT code", "cell": {"a": 3.842, "c": 4.483}, "sites": [["Pb", "1a", 0, 0, 0], ["Ti", "1b", 0.5, 0.5, 0.4515], ["O", "1b", 0.5, 0.5, 0.8398], ["O", "2c", 0.5, 0, 0.3487]], "starting_structure": "a measured one from the Crystallography Open Database"}, "defect_in_r²SCAN": {"supercell_vectors_Å": [[7.685, -3.842, 4.483], [3.842, 7.685, -4.483], [-3.842, 7.685, 4.483]], "the_16_nearest_atoms_from_the_guest_by_charge_Å": {"+3": [["O", 0.0, -1.83, -0.01], ["O", 0.0, 1.83, 0.0], ["O", 1.83, 0.01, 0.0], ["O", -1.83, 0.01, 0.0], ["Pb", -0.02, 0.05, -2.72], ["Ti", 1.99, -2.0, 0.39], ["Ti", -2.01, -1.98, 0.39], ["Ti", 1.99, 2.0, 0.43], ["Ti", -2.01, 2.0, 0.4], ["Pb", -0.03, -0.04, 2.95], ["O", 1.97, 1.96, 2.19], ["O", -1.99, -2.01, 2.14], ["O", -1.99, 2.0, 2.15], ["O", 1.99, -2.01, 2.14], ["O", 1.9, -1.89, -2.45], ["O", -1.89, -1.87, -2.48]], "+2": [["O", 0.0, -1.91, -0.03], ["O", 0.0, 1.91, -0.04], ["O", 1.92, 0.01, -0.04], ["O", -1.92, 0.01, -0.04], ["Pb", -0.02, 0.11, -2.7], ["Ti", 1.97, -1.97, 0.34], ["Ti", -1.99, -1.96, 0.34], ["Ti", 1.97, 1.99, 0.37], ["Ti", -1.98, 1.99, 0.36], ["Pb", -0.02, -0.02, 2.91], ["O", 1.97, 1.96, 2.13], ["O", -2.0, -1.98, 2.1], ["O", 1.99, -1.98, 2.1], ["O", -1.97, 1.99, 2.11], ["O", 1.89, -1.88, -2.47], ["O", -1.88, -1.86, -2.49]], "+1": [["O", 0.0, -1.95, -0.59], ["O", 1.97, 0.04, -0.64], ["O", -1.97, 0.05, -0.63], ["O", 0.0, 1.98, -0.67], ["Pb", -0.01, 0.04, 2.53], ["Pb", -0.01, 0.16, -2.73], ["Ti", 1.95, -1.91, -0.21], ["Ti", -1.96, -1.91, -0.23], ["Ti", 1.95, 1.99, -0.21], ["Ti", -1.95, 2.0, -0.2], ["O", 1.99, -1.93, 1.54], ["O", -2.0, -1.94, 1.53], ["O", 1.96, 1.99, 1.55], ["O", -1.96, 2.01, 1.55], ["O", -1.84, -1.8, -2.94], ["O", 1.88, -1.86, -2.96]]}}}, "notes": {"on all the methods": ["Charges from +3 to −1 were calculated, in a supercell of 60 atoms whose images lie 9.7 Å apart. There, at one mean-value k-point, away from Γ, VASP relaxed 58 defect structures with PBEsol, and then, with r²SCAN, the best at each charge that the defect held. A relaxation stops, often at its first step in the second functional, once it is predicted to gain under 4 meV more in the first or 8 meV in the second (16 after its first step), and that gain is counted. One that runs out of steps may have up to 50 meV left. The size correction (after Kumagai and Oba) uses a static permittivity of 17 to 52 by axis. Of the structures in PBEsol, 36 began from random places, at charges of +3, +2 and +1. Where PBEsol left other forms near the best there, the lowest few were relaxed in r²SCAN too. Last, four in PBEsol began from the best structure of a nearby charge. That stage found no clearly lower state that is counted.", "Only its likeliest places and some random ones were calculated, so a lower one may have been missed.", "A guest that takes a host atom's site, and leaves that atom between the others, can count as this defect too, but the search often misses such forms. The values aren't compared with those of the two as separate defects, which may cost less.", "Only the nearest neighbours are listed, so longer bonds may be left out.", "Every value leaves out spin–orbit coupling, which in r²SCAN narrows the host's gap by 0.02 eV (1%).", "The host was relaxed with its symmetry kept. On a coarser k-mesh that both codes took, VASP's gap with the supercell's PAW files differs from our DFT code's in HSE06 by −0.065 eV (−2.1%), and in DD-RSH-CAM by −0.062 eV (−1.7%). The conduction-band bottom is set by our DFT code's gap, so depths below it from VASP's cells would change by as much against VASP's own.", "DD-RSH-CAM's share of exact exchange comes from the electronic permittivity in r²SCAN, and wasn't made self-consistent. Fitted to the screening in the random-phase approximation on r²SCAN's bands, its inverse range is 1.40 Å⁻¹.", "The search can still miss a lower structure. In 91 settled defects of a random sample, twelve further random starting structures at each charge that they held lowered the least energy at some Fermi level by over 0.1 eV in 11, in r²SCAN's first supercell. The median of those falls was 0.4 eV (17% of the gap), and the largest 1.9 eV. Counting unstable charges too, 27 of 424 states fell by over 0.1 eV. This record's values include no such further random structures.", "To scale any error here, 0.1 eV is 3.3% of this crystal's gap in HSE06. The tests and other runs of ours that the methods' notes cite mostly used earlier builds of the programs."], "on r²SCAN": ["Aligned by the mean electrostatic potential, HSE06's valence-band top lies 0.37 eV below r²SCAN's, and its conduction-band bottom 0.55 eV above r²SCAN's, whose gap is 2.14 eV with the supercell's settings. Unless it is said below, a deep level stays put while those edges move, so its depth changes by that edge's shift.", "With r²SCAN, VASP also relaxed the states that are stable or nearly so in a larger supercell, of 115 atoms whose images lie 12.2 Å apart, and corrected them likewise. That changed their energies by −0.10 eV at +3, −0.04 eV at +2 and +0.04 eV at +1. The results include those changes, while the structures and the relaxation that follows a capture are the first cell's. Any other charge takes the change of the nearest one that was repeated. Counting from the valence-band top, the first cell alone gave (+3/+2) at 0.42 eV; (+2/+1) at 1.56 eV; (+1/0) not settled.", "The level (+1/0) isn't settled: at a charge of 0, its electron might trap itself in so polar a crystal, and no distortion that would trap it was calculated. It isn't known whether the defect can turn negative.", "At a charge of +1, it has 4 O at 2.04 to 2.08 Å. At a charge of +2, with one unpaired electron and 53% of the atoms' spin on one Cu, it has 4 O at 1.92 Å, and one Pb atom has moved 1.0 Å away from it. At a charge of +3, it has 4 O at 1.83 Å, and one Pb atom has moved 1.0 Å away from it.", "At a charge of +1 the defect can capture a hole from the valence-band top, which frees 1.64 eV. The atoms then move, by 8.2 amu^½ Å in mass-weighted distance, and give 1.09 eV to phonons, so the emission peaks at 0.55 eV. Of that relaxation, 0.23 eV is the correction for the cell's size, mostly for the ions' polarisation beyond it. The motion and its forces are only those within the cell. By the forces that set off that motion, the phonons' mean energy is 41 meV. That makes the band 0.50 eV wide at half its height in the cold, and 0.61 eV at 300 K. The two states' parabolas cross 0.07 eV up, which is the classical barrier to capture without light. Any error in HSE06's gap passes into these energies. Stiff modes rule the phonons' mean energy, and far softer ones the atoms' motion, so that Huang–Rhys factor can't be trusted. This isn't the light of a transition within Cu's own d or f shells, which wasn't calculated. By these energies so much of what the capture frees goes to phonons that it would hardly give light, so its peak and width are only for information. In our tests of an earlier version of this method in GaN, emission peaks were 0.15 to 0.9 eV too low, or 4 to 26% of its gap.", "Where Cu has a partly filled d or f shell, its levels are less sure, since r²SCAN misplaces such a shell.", "These further numbers aren't settled. With a calculated band mass of 1 free-electron masses, a hydrogen-like model would bind the electron at a charge of 0 by roughly 0.011 eV.", "These numbers aren't settled, and are only for information. With the Fermi level at the valence-band top, the formation energy came out at 3.48 eV or less at a charge of 0. A bound isn't a run's energy, but that of the next charge with a weakly bound carrier added.", "With the Fermi level less than 0.60 eV above the valence-band top its energy is below zero, so it would form until it had pushed the Fermi level back.", "In such a compound of Pb and Ti, HSE06's gap may be too wide as well as too narrow, and the levels' depths err with it. The edges' error also passes into the formation energies of charged states, and of those with a shallow or localised carrier.", "The chemical potentials rest on energies at 0 K in r²SCAN, by our DFT code, of the elements, the host and any competing phases, each relaxed within its symmetry and searched for lower magnetic states in small cells. Those phases were picked from lists of known and predicted crystals by earlier calculations and learned potentials' estimates, so one may have been missed. Unmeasured cells that seem to be only the host with a little of the guest weren't counted."], "on HSE06": ["Our DFT code then relaxed the perfect cell and three of the defect's structures in HSE06, on the same lattice. The perfect cell's atoms moved by up to 0.04 Å, which gained 0.22 eV, and the defect's structures were given the same moves beforehand. The valence-band top and the gap of 3.12 eV are HSE06's by our DFT code for the crystal's own cell, whose atoms were relaxed likewise, but on a k-mesh and with its symmetry kept. That widened the gap by 0.06 eV.", "At each structure's end our DFT code searched for a lower electronic state, with the net spin free. The atoms were held in that search, so it can miss a state that is lower only once they have moved. For the states that count it found none more than 0.03 eV lower.", "With r²SCAN, VASP also relaxed the states that are stable or nearly so in a larger supercell, of 115 atoms whose images lie 12.2 Å apart, and corrected them likewise. That changed their energies by −0.10 eV at +3, −0.04 eV at +2 and +0.04 eV at +1. HSE06 wasn't run in that cell, and its energies at those charges are given the same changes. Any other charge takes the change of the nearest one that was repeated.", "As the Fermi level rises through the gap, the defect's charge goes from +3 to +2, then +1, then 0. (+3/+2) lies 0.24 eV above the valence-band top and 2.88 eV below the conduction-band bottom. (+2/+1) lies 1.80 eV above the valence-band top and 1.31 eV below the conduction-band bottom. (+1/0) isn't settled: at a charge of 0, its electron might trap itself in so polar a crystal, and no distortion that would trap it was calculated. It isn't known whether the defect can turn negative.", "Counting from the valence-band top, the study from r²SCAN's energies, in HSE06's gap of 3.06 eV on r²SCAN's structure, has (+3/+2) at 0.49 eV; (+2/+1) at 1.64 eV; (+1/0) not settled.", "At a charge of +1, it has 4 O at 2.06 to 2.10 Å and 1 Pb at 2.50 Å. At a charge of +2, with one unpaired electron and 61% of the atoms' spin on one Cu, it has 4 O at 1.91 Å, and one Pb atom has moved 1.0 Å away from it. At a charge of +3, it has 4 O at 1.81 Å, and one Pb atom has moved 1.1 Å away from it.", "The defect's own relaxation in HSE06 gained 0.08 eV at +3, 0.04 eV at +2 and 0.03 eV at +1.", "At a charge of +1 the defect can capture a hole from the valence-band top, which frees 1.80 eV. The atoms then move, by 9.2 amu^½ Å in mass-weighted distance, and give 1.42 eV to phonons, so the emission peaks at 0.39 eV. Of that relaxation, 0.27 eV is the correction for the cell's size, mostly for the ions' polarisation beyond it. The motion and its forces are only those within the cell. By the forces that set off that motion, the phonons' mean energy is 45 meV. That makes the band 0.59 eV wide at half its height in the cold, and 0.71 eV at 300 K. The two states' parabolas cross 0.03 eV up, which is the classical barrier to capture without light. Any error in HSE06's gap passes into these energies. Stiff modes rule the phonons' mean energy, and far softer ones the atoms' motion, so that Huang–Rhys factor can't be trusted. This isn't the light of a transition within Cu's own d or f shells, which wasn't calculated. By these energies so much of what the capture frees goes to phonons that it would hardly give light, so its peak and width are only for information. This hybrid's light, as it's calculated here, wasn't checked against measurement.", "Where Cu has a partly filled d or f shell, its levels are less sure, since its starting structures and spins come from semilocal functionals, and a hybrid too can misplace such a shell. That near the valence-band top, and at so high a charge, (+3/+2) may not lie in the gap at all, given the error of the correction for the cell's size.", "In such a compound of Pb and Ti, HSE06's gap may be too wide as well as too narrow, and the levels' depths err with it."], "on DD-RSH-CAM": ["Our DFT code then relaxed the perfect cell and three of the defect's structures in DD-RSH-CAM, on the same lattice. The perfect cell's atoms moved by up to 0.05 Å, which gained 0.43 eV, and the defect's structures were given the same moves beforehand. The valence-band top and the gap of 3.86 eV are DD-RSH-CAM's by our DFT code for the crystal's own cell, whose atoms were relaxed likewise, but on a k-mesh and with its symmetry kept. That widened the gap by 0.10 eV. DD-RSH-CAM's share of exact exchange falls from 100% at short range to 17% at long range, which is the inverse of the crystal's electronic permittivity, and is half way between at 0.3 Å. Where a band edge is made of d levels whose shell isn't full, DD-RSH-CAM's gap can be far too wide: by 1 to 3 eV in the monoxides from MnO to NiO (Liu et al., 2020, J. Phys.: Condens. Matter 32, 015502). In our tests it is 0.7 eV too wide in TiO₂, whose shell is empty, and in LiCoO₂, whose cobalt has no moment, it is 6.5 eV where HSE06 gives 4.2.", "At each structure's end our DFT code searched for a lower electronic state, with the net spin free. The atoms were held in that search, so it can miss a state that is lower only once they have moved. For the states that count it found none more than 0.03 eV lower.", "With r²SCAN, VASP also relaxed the states that are stable or nearly so in a larger supercell, of 115 atoms whose images lie 12.2 Å apart, and corrected them likewise. That changed their energies by −0.10 eV at +3, −0.04 eV at +2 and +0.04 eV at +1. DD-RSH-CAM wasn't run in that cell, and its energies at those charges are given the same changes. Any other charge takes the change of the nearest one that was repeated.", "As the Fermi level rises through the gap, the defect's charge goes from +2 to +1, then 0. (+2/+1) lies 2.81 eV above the valence-band top and 1.05 eV below the conduction-band bottom. (+1/0) isn't settled: at a charge of 0, its electron might trap itself in so polar a crystal, and no distortion that would trap it was calculated. It isn't known whether the defect can turn negative.", "Counting from the valence-band top, the study from r²SCAN's energies, in HSE06's gap of 3.1 eV, has (+3/+2) at 0.49 eV; (+2/+1) at 1.64 eV; (+1/0) not settled. That puts (+3/+2) 2.57 eV and (+2/+1) 1.41 eV below HSE06's conduction-band bottom.", "At a charge of +1, it has 4 O at 2.07 to 2.11 Å and 1 Pb at 2.49 Å. At a charge of +2, with one unpaired electron and 74% of the atoms' spin on one Cu, it has 4 O at 1.91 Å, and one Pb atom has moved 1.1 Å away from it.", "The defect's own relaxation in DD-RSH-CAM gained 0.17 eV at +3, 0.10 eV at +2 and 0.05 eV at +1.", "At a charge of +1 the defect can capture a hole from the valence-band top, which frees 2.81 eV. The atoms then move, by 10.4 amu^½ Å in mass-weighted distance, and give 1.61 eV to phonons, so the emission peaks at 1.21 eV. Of that relaxation, 0.28 eV is the correction for the cell's size, mostly for the ions' polarisation beyond it. The motion and its forces are only those within the cell. By the forces that set off that motion, the phonons' mean energy is 47 meV. That makes the band 0.65 eV wide at half its height in the cold, and 0.76 eV at 300 K. The two states' parabolas cross 0.23 eV up, which is the classical barrier to capture without light. Any error in DD-RSH-CAM's gap passes into these energies. Stiff modes rule the phonons' mean energy, and far softer ones the atoms' motion, so that Huang–Rhys factor can't be trusted. This isn't the light of a transition within Cu's own d or f shells, which wasn't calculated. This hybrid's light, as it's calculated here, wasn't checked against measurement.", "Where Cu has a partly filled d or f shell, its levels are less sure, since its starting structures and spins come from semilocal functionals, and a hybrid too can misplace such a shell."]}, "run_times": ["HSE06 single point, with a search for lower states, in our DFT code, 2 runs (60 to 61 atoms): 396 to 524 s each on 8 vCPUs (AMD EPYC, Intel Xeon).", "HSE06 relaxation, with a search for lower states, in our DFT code, 4 runs (60 to 61 atoms): 192 to 891 s each on 8 vCPUs (AMD EPYC, Intel Xeon).", "HSE06 band edges of the host in our DFT code (5 atoms): 8 s on 16 vCPUs (AMD EPYC).", "HSE06 relaxation of the host's own cell in our DFT code (5 atoms): 46 s on 8 vCPUs (Intel Xeon).", "HSE06 band edges of the host in our DFT code (5 atoms): 23 s on 8 vCPUs (Intel Xeon).", "DD-RSH-CAM single point, with a search for lower states, in our DFT code, 2 runs (60 to 61 atoms): 433 to 1,073 s each on 8 vCPUs (AMD EPYC, Intel Xeon).", "DD-RSH-CAM relaxation, with a search for lower states, in our DFT code, 4 runs (60 to 61 atoms): 430 to 1,472 s each on 8 vCPUs (AMD EPYC, Intel Xeon).", "DD-RSH-CAM band edges of the host in our DFT code (5 atoms): 13 s on 16 vCPUs (AMD EPYC).", "DD-RSH-CAM relaxation of the host's own cell in our DFT code (5 atoms): 74 s on 8 vCPUs (Intel Xeon).", "DD-RSH-CAM band edges of the host in our DFT code (5 atoms): 29 s on 8 vCPUs (AMD EPYC).", "HSE06 single point of a reference in our DFT code (1 atoms): 38 s on 8 vCPUs (AMD EPYC).", "r²SCAN single point, with a search for lower states, in our DFT code, 4 runs (60 to 61 atoms): 57 to 101 s each on 8 vCPUs (Intel Xeon).", "r²SCAN single point of a reference in our DFT code (1 atoms): 4 s on 8 vCPUs (AMD EPYC).", "G₀W₀ of the host in our DFT code (5 atoms): 7 s on 16 vCPUs (AMD EPYC).", "G₀W₀ of a doped supercell in our DFT code, 2 runs (61 atoms): 130 to 135 s each on 16 vCPUs (Intel Xeon)."]}